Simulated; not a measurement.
{"formula": "NaTbP2S6", "space_group": "P-1", "property": "lattice thermal conductivity", "of": {"temperature_K": 300}, "method": {"name": "the phonons' Boltzmann equation with three-phonon, four-phonon and isotope scattering, and wave-like tunnelling between branches, on forces from r²SCAN", "program": "Our DFT code, phono3py 4.13 and FourPhonon 1.3, with our own scripts for the force constants", "known_error": "In our test of r²SCAN near 300 K on 7 crystals with such strongly damped phonons, it was typically a factor of 1.4 from the measured value, and mostly too low."}, "notes": ["The crystal is taken as perfectly ordered, and any mixing of its elements on one kind of site, as in a solid solution, would usually lower the conductivity, and greatly if their masses differ widely.", "The conductivity is a mean over directions, for the perfect lattice as it is at 0 K, whether or not that survives to this temperature.", "The force constants were fitted to the forces in 142 randomly displaced supercells, with Born charges found by perturbation theory in our DFT code with r²SCAN.", "The strongest bonds set the cubic forces' share, which says little of a loosely held atom.", "The carriers' medians are weighted by the heat that each mode carries, and that of the free path needn't be the product of the other two. These medians follow whichever modes still carry the heat, so more scattering can raise them.", "Branches are counted from the lowest at each wavevector.", "The phonons' mesh has 343 wavevectors, and a listed mode's share of the heat is that of all its equivalent wavevectors together. The modes nearest Γ also stand for the longer waves that the mesh misses, so their shares, and those of the lowest frequencies, depend on the mesh. The four-phonon rates are sampled at random, so the lifetime and share of a mode that is scattered mostly that way can be far off.", "Tunnelling between branches is in the conductivity, and is left out of the shares of the heat and of the medians.", "The 4f levels of Tb, which scatter phonons and hold heat in a real crystal, are left out.", "An element's sites are numbered in the order in which the structure lists them.", "Wavevectors q are in the reciprocal axes of the conventional cell.", "Our tests of these vibrations against measurement had no crystal with a partly filled 4f shell in the core.", "The remaining notes are on the crystal's structure and ground state.", "Tb is calculated as trivalent, with its 4f electrons held in the core, so their moment and levels are left out. Its PAW file is pslibrary's, regenerated with an added f projector that was set by agreement with VASP.", "The gap in r²SCAN is usually too narrow, but the 4f levels that are left out, above all Pr's and Tb's, can really lie inside a wide gap, and make the real one narrower still."], "caution": "Some of these results are doubtful; see the notes after them.", "values": {"conductivity_W_per_m_K": 0.83, "conductivity_by_axis_W_per_m_K": {"a": 0.76, "b": 0.83, "c": 0.89}, "principal_conductivities_W_per_m_K": [0.71, 0.76, 1.0], "isotopically_pure_conductivity_W_per_m_K": 0.84, "conductivity_in_100_nm_grains_W_per_m_K": 0.7, "conductivity_by_axis_within_one_100_nm_grain_W_per_m_K": {"a": 0.64, "b": 0.68, "c": 0.76}, "frequency_below_which_heat_is_carried_in_100_nm_grains_cm-1": {"50%": 36, "90%": 159}, "percent_of_heat_by_the_lowest_three_branches_in_100_nm_grains": 76, "lattice_thermal_diffusivity_mm2_per_s": 0.53, "isochoric_heat_capacity_MJ_per_m3_K": 1.57, "heat_carriers": {"median_free_path_nm": 18, "median_speed_km_per_s": 2.2, "median_lifetime_ps": 7.2, "percent_of_heat_capacity_that_carries_half_the_heat": 0.5}, "frequency_below_which_heat_is_carried_cm-1": {"50%": 33, "90%": 129}, "percent_of_heat_by_frequency_cm-1": {"0 to 50": 79, "50 to 100": 9, "100 to 150": 3, "150 to 200": 2, "200 to 250": 1, "250 to 300": 1, "over 300": 4}, "percent_of_heat_by_branch": {"1": 25, "2": 29, "3": 27, "4": 2, "5": 2, "6": 1, "7 to 60": 15}, "modes_that_carry_the_most_heat": [{"branch": 3, "at": "q = (0, 1/7, 0)", "equivalent_wavevectors": 2, "frequency_cm-1": 27, "speed_km_per_s": 4.0, "lifetime_ps": 17, "percent_of_heat": 4.5}, {"branch": 3, "at": "q = (1/7, 0, 0)", "equivalent_wavevectors": 2, "frequency_cm-1": 27, "speed_km_per_s": 3.6, "lifetime_ps": 13, "percent_of_heat": 3.0}, {"branch": 3, "at": "q = (0, 0, 1/7)", "equivalent_wavevectors": 2, "frequency_cm-1": 23, "speed_km_per_s": 4.5, "lifetime_ps": 12, "percent_of_heat": 2.7}, {"branch": 2, "at": "q = (0, 1/7, 0)", "equivalent_wavevectors": 2, "frequency_cm-1": 18, "speed_km_per_s": 2.6, "lifetime_ps": 22, "percent_of_heat": 2.4}, {"branch": 2, "at": "q = (0, 0, 1/7)", "equivalent_wavevectors": 2, "frequency_cm-1": 14, "speed_km_per_s": 2.6, "lifetime_ps": 30, "percent_of_heat": 2.3}, {"branch": 1, "at": "q = (1/7, 0, 0)", "equivalent_wavevectors": 2, "frequency_cm-1": 13, "speed_km_per_s": 1.9, "lifetime_ps": 34, "percent_of_heat": 2.0}, {"branch": 2, "at": "q = (1/7, 1/7, 0)", "equivalent_wavevectors": 2, "frequency_cm-1": 23, "speed_km_per_s": 2.3, "lifetime_ps": 27, "percent_of_heat": 1.9}, {"branch": 1, "at": "q = (0, 0, 1/7)", "equivalent_wavevectors": 2, "frequency_cm-1": 11, "speed_km_per_s": 2.2, "lifetime_ps": 32, "percent_of_heat": 1.8}], "heat_capacity_weighted_anharmonic_linewidth_percent_of_frequency": 4.6, "cubic_forces_at_classical_thermal_displacements_percent_of_harmonic": 17, "four_phonon_percent_of_heat_carrying_phonons_scattering": 16, "tunnelling_percent_of_conductivity": 22}, "structure": {"cell": {"a": 6.945, "b": 7.171, "c": 9.165, "alpha": 87.12, "beta": 87.93, "gamma": 87.78}, "sites": [["Na", "2i", 0.0302, 0.1015, 0.223], ["Tb", "2i", 0.4789, 0.6186, 0.2484], ["P", "2i", 0.1474, 0.5393, 0.5289], ["P", "2i", 0.4344, 0.8925, 0.9356], ["S", "2i", 0.1456, 0.5346, 0.7497], ["S", "2i", 0.1957, 0.7889, 0.4285], ["S", "2i", 0.2068, 0.8008, 0.0599], ["S", "2i", 0.3327, 0.3368, 0.4525], ["S", "2i", 0.3574, 0.3168, 0.0618], ["S", "2i", 0.3724, 0.0181, 0.7412]], "relaxed_in": "r²SCAN", "starting_structure": "a calculated one from the Open Quantum Materials Database"}, "ground_state": {"method": "r²SCAN", "program": "our DFT code", "energy_above_hull_meV_per_atom": 0, "magnetic_order_without_4f_moments": "none"}, "notes_on_the_results": {"notes": ["The direction of the lowest principal value lies 37° from b.", "The conductivity would be 18% higher without four-phonon scattering, and unchanged in the relaxation-time approximation.", "Our own correction for the longest sound waves, which phono3py's mesh samples poorly, gives 14% of the conductivity.", "The grains' walls are taken to scatter every phonon. The conductivity in grains includes 0.18 W/(m K) of tunnelling, which was calculated again with the walls' scattering added to the modes' widths. The values by axis within one grain include tunnelling.", "Tunnelling isn't calculated again for the mean values without four-phonon scattering and with one isotope of each element, but is held at 0.18 W/(m K).", "By the fitted force constants, the lowest optical mode at Γ is 60 cm⁻¹, moving the atoms mostly along c, with 77% of its kinetic energy on Na, 11% on S and 10% on Tb; and the lowest mode of the waves that double the cell, at q = (0, 1/2, 1/2), is 35 cm⁻¹, moving the atoms mostly along a, with 45% of its kinetic energy on S (12% on S4), 33% on Tb and 15% on P. Under 40 cm⁻¹ the fit can be off by tens of cm⁻¹, and can hide a weak instability. A mode can be low because its atoms are heavy, so these shares needn't show which atom is held most loosely.", "At 300 K its phonons are strongly damped. Heat then also shifts their frequencies, which is left out, and can change the value by a third or more.", "A separate calculation of its harmonic spectrum, by frozen waves, found no imaginary mode at its own wavevectors."]}, "run_times": {"this_property": ["Drawing of randomly displaced supercells: 3 s on 4 vCPUs (AMD EPYC).", "Our DFT code, r²SCAN single point, 146 runs: from 8 s (80 atoms, 4 k-points) to 48 s (100 atoms, 2×2×2 k-mesh) on 16 vCPUs (AMD EPYC), summing to 47 min.", "Our DFT code, r²SCAN DFPT permittivity and Born charges with their ground state (20 atoms, 36 k-points, 144-point k-mesh for the field's response in a reduced basis): 5.1 min on 16 vCPUs (AMD EPYC).", "phono3py and FourPhonon, phonon Boltzmann transport with three-phonon scattering and randomly sampled four-phonon processes, after a fit of force constants to given forces (20 atoms, 343 three-phonon q-points): 15 min on 16 vCPUs (AMD EPYC).", "Together these used 18 vCPU-hours."]}}